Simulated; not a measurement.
{"formula": "Ni5Ir2GaSi2", "space_group": "P4/mbm", "property": "Mössbauer parameters", "of": {"nucleus": "193Ir"}, "method": {"name": "r²SCAN", "program": "dft", "known_error": "These runs use the DFT code's usual PAW data, as the ground state did."}, "notes": ["The hyperfine field rests on the calculated magnetic order, leaves out its orbital and dipolar parts, which can be as large, and isn't given as a value. It has hardly been tested at this nucleus, and may be several times off.", "Spin–orbit coupling is left out, which can move the gradients at and beside Ir. In our tests it moved some heavy elements' by next to nothing, and Bi's in Bi₂Se₃ by over half.", "The gradients are those of the magnetic state, whose order, uneven filling of the orbitals or slight distortion can give a site a gradient or an asymmetry that the structure's symmetry forbids.", "Where the asymmetry is near 1, the signs and Vzz's axis say little."], "caution": "The crystal's structure or ground state is in some doubt; see the notes after the results.", "values": {"sites": {"Ir": {"isomer_shift_mm_per_s": -0.72, "quadrupole_splitting_mm_per_s": -1.94, "Vzz_1e21_V_per_m2": -11.2, "asymmetry": 0.89, "Vzz_axis": "at right angles to c (towards a neighbouring Si)", "contact_hyperfine_field_T": null}}}, "structure": {"cell": {"a": 8.115, "c": 3.605}, "sites": [["Ni", "2c", 0, 0.5, 0.5], ["Ni", "8j", 0.0708, 0.2026, 0.5], ["Ir", "4g", 0.1695, 0.6695, 0], ["Ga", "2a", 0, 0, 0], ["Si", "4g", 0.3745, 0.8745, 0]], "relaxed_in": "r²SCAN", "starting_structure": "a calculated one from the Alexandria database"}, "ground_state": {"method": "r²SCAN", "program": "dft", "energy_above_hull_meV_per_atom": 81, "magnetic_order": "ferromagnetic", "kind_of_order_is_decided_in_this_method": false}, "notes_on_the_results": {"notes": ["The parameters are for atoms at rest. Velocities are for the γ ray of 73 keV. The splitting has the sign of eQVzz, for the ground level's tabulated quadrupole moment Q of +751 mb (Stone, IAEA, INDC(NDS)-0833, 2021).", "At Ir the calculation gives a contact hyperfine field of −12.1 T, counted as positive along the crystal's net spin moment.", "By Löwdin's projections in the DFT code, Ir's d orbitals hold 8.15 electrons, and dxy + dx²−y² − (dxz + dyz)/2 − dz² is +0.15, with z along the axis of Vzz. These counts move charge from anions to cations, so they compare only between sites with like neighbours, and to about 0.03 electron. A positive imbalance makes Vzz more positive, but uneven p orbitals, which aren't counted, often outweigh it.", "The isomer shift is against Ir metal, from the density at the nucleus by a straight line that is fitted to the measured shifts of 7 sites. So few sites make the known error itself unsure, and five of them are complex ions, which we calculated in salts of our own choice.", "The remaining notes are on the crystal's structure and ground state.", "The magnetic order is undecided, since the lowest states are too close to rank with confidence. DFT often gives a metal weak moments that the real one lacks, so this one's may not be real."]}, "run_times": {"this_property": ["r²SCAN single point with electric field gradients (20 atoms, 792 k-points, spin-polarised): 93 s on 16 vCPUs (Intel Xeon).", "r²SCAN single point with electric field gradients on a coarser k-mesh as a check (20 atoms, 400 k-points, spin-polarised): 4.6 min on 4 vCPUs (Intel Xeon).", "r²SCAN single point (20 atoms, 400 k-points, spin-polarised): 1.9 min on 16 vCPUs (Intel Xeon).", "Together these used 75 vCPU-minutes."]}}